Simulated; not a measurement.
{"formula": "NbPdSi", "space_group": "P2_1/m", "property": "plasma frequency and Fermi velocity", "method": {"name": "r²SCAN", "program": "The DFT code and BoltzTraP2 26.3.1", "known_error": "In our tests on 28 metals, its plasma frequencies missed the measured ones by 13% in the median and were mostly too high, most of all in the magnets Fe and FeSn, at 1.7 and 2.6 times the measured."}, "notes": ["BoltzTraP2 interpolated the bands from 4356 irreducible k-points. The sums over the Fermi surface are at 300 K, without spin–orbit coupling. The plasma frequency is Drude's, unscreened. All electrons are taken to have one mean free path λ, which isn't calculated. Correlations that make electrons heavier are left out."], "caution": "The crystal's structure or ground state is in some doubt; see the notes after the results.", "structure": {"cell": {"a": 6.505, "b": 3.753, "c": 11.152, "beta": 89.96}, "sites": [["Nb", "2e", 0.0237, 0.25, 0.2092], ["Nb", "2e", 0.5308, 0.25, 0.1092], ["Nb", "2e", 0.6357, 0.25, 0.4295], ["Pd", "2e", 0.0152, 0.25, 0.5899], ["Pd", "2e", 0.1515, 0.25, 0.9597], ["Pd", "2e", 0.6273, 0.25, 0.703], ["Si", "2e", 0.2316, 0.25, 0.4102], ["Si", "2e", 0.269, 0.25, 0.7488], ["Si", "2e", 0.7653, 0.25, 0.9085]], "relaxed_in": "r²SCAN", "starting_structure": "a calculated one from the Alexandria database"}, "values": {"plasma_frequency_eV": 2.03, "rms_fermi_velocity_1e5_m_per_s": 2.2, "resistivity_times_mean_free_path_1e-16_ohm_m2": 28.4, "lowest_plasma_frequency_eV": 1.76, "highest_plasma_frequency_eV": 2.2, "resistivity_times_mean_free_path_along_best_axis_1e-16_ohm_m2": 23.3, "resistivity_times_mean_free_path_along_worst_axis_1e-16_ohm_m2": 38.5}, "ground_state": {"method": "r²SCAN", "program": "dft", "energy_above_hull_meV_per_atom": 34, "magnetic_order": "none"}, "notes_on_the_results": {"notes": ["The plasma frequency is 2.20 eV along b, 2.11 at 21° from [101] and 1.76 at 9° from [10−1], with a root mean square of 2.03. On their own k-mesh, these sums have 0.50 states per eV and atom at the Fermi level.", "The resistivity times λ is 23.3 × 10⁻¹⁶ Ω m² along b, 27.3 at 24° from [101] and 38.5 at 5° from [10−1], with a harmonic mean of 28.4.", "The remaining notes are on the crystal's structure and ground state.", "The crystal lies 34 meV per atom above another structure of this formula, one from the Materials Project in space group Pnma."]}, "run_times": {"this_property": ["r²SCAN single point with band energies, 14 runs (18 atoms, 162 k-points): from 18 s (bands at 553 k-points) to 89 s (bands at 871 k-points) on 16 vCPUs, summing to 13 min.", "BoltzTraP2, band interpolation and Boltzmann transport, 4 runs (18 atoms, 7 bands): from 4 s (80 irreducible k-points) to 14 s (1,526 irreducible k-points) on 4 vCPUs (Intel Xeon), summing to 29 s.", "BoltzTraP2, band interpolation and Boltzmann transport (18 atoms, 7 bands, 4,356 irreducible k-points): 40 s on 32 vCPUs (AMD EPYC).", "Together these used 3.7 vCPU-hours."]}}